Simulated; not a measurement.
{"formula": "BaO", "space_group": "Fm-3m", "property": "the optical frequencies, with the atoms that move in each", "method": {"name": "lattice dynamics at Γ, starting from the crystal as relaxed in SCAN", "program": "VASP 6.6.1", "run_in": "SCAN", "as_run": ["VASP calculated the vibrations at Γ from displacements in SCAN, for the relaxed crystal."], "in_general": "The harmonic frequencies at the zone centre of the primitive cell are calculated in the ground state's own method and magnetic order, for a metal or an insulator. They leave out the longitudinal shift, anharmonicity and the rest of the zone, so they can't show that a crystal is stable. Against 15 or more crystals' measurements, r²SCAN's and HSE06's highest frequency was typically 2 or 3% off, more if soft. Our DFT code gives the force constants, or VASP the forces on displaced atoms, from which our own scripts take them. The scripts impose the crystal's symmetry and the acoustic sum rule, and find the modes."}, "notes": ["VASP calculated the vibrations at Γ from displacements in SCAN, for the relaxed crystal."], "structure": {"cell": {"a": 5.537}, "sites": [["Ba", "4a", 0, 0, 0], ["O", "4b", 0.5, 0.5, 0.5]], "relaxed_in": "SCAN", "starting_structure": "a measured one from the Crystallography Open Database"}, "values": {"lowest_optical_vibration_at_Γ_in_cm⁻¹": 102, "highest_vibration_at_Γ_without_the_longitudinal_shift_in_cm⁻¹": 102}, "notes_on_the_results": {"notes": ["Optical vibrations at Γ in cm⁻¹: 102 (×3). Its kinetic energy is 90% O and 10% Ba. In a polar crystal these are the transverse frequencies.", "Each element's frequency in cm⁻¹, if one of its atoms moved in every primitive cell, all in step, with the other atoms held, as a root mean square over sites and directions: Ba 33 and O 97. That leaves out the forces between an atom and its own copies, the nearest 3.9 Å away, so an atom that moved alone could be far faster. The root mean square of all the frequencies at Γ, with the three acoustic ones as zero, is 72 cm⁻¹."]}, "run_times": {"this_calculation": ["VASP, SCAN forces in one displaced cell for Γ phonons, 4 runs (2 atoms, 7×7×7 k-mesh): 24 to 36 s each on 16 vCPUs (AMD EPYC), summing to 2.0 min."]}}